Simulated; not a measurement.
{"formula": "HfZr6Bi2", "space_group": "P-62m", "property": "Bader charges", "method": {"name": "r²SCAN, with Bader's analysis of the density", "program": "our DFT code", "known_error": "In our tests on over 100 crystals, our DFT code's and VASP's mean charges of an element differed by 0.01 e in the median, and by about 0.3 e at most, in perchlorates, where our DFT code's match a calculation with all the electrons."}, "notes": ["Sites are numbered by element in the order of the structure's list, and are given only where an element's atoms differ by 0.05 e or more.", "A Bader charge is not an oxidation state: in a salt it's usually smaller, and in an alloy it also counts how the atoms share the space.", "Our own script averages the atoms' charges, and gives any maximum of the density on a bond between two like atoms of a non-metal or metalloid to those atoms.", "Electrons between the atoms, as in an electride, count as an atom's unless the density has a maximum there.", "The values leave out spin–orbit coupling."], "structure": {"cell": {"a": 7.876, "c": 3.99}, "sites": [["Hf", "1a", 0, 0, 0], ["Zr", "3f", 0.4009, 0, 0], ["Zr", "3g", 0.7533, 0, 0.5], ["Bi", "2d", "1/3", "2/3", 0.5]], "relaxed_in": "r²SCAN", "starting_structure": "a calculated one from the Alexandria database"}, "values": {"mean_charges_e": {"Hf": -1.53, "Zr": 0.82, "Bi": -1.71}, "charges_of_unlike_sites_e": {"Zr1": 0.97, "Zr2": 0.68}, "mean_basin_volumes_Å3": {"Hf": 28.1, "Zr": 19.8, "Bi": 33.9}}, "ground_state": {"method": "r²SCAN", "program": "our DFT code", "energy_above_hull_meV_per_atom": 60, "magnetic_order": "none"}, "run_times": {"this_property": ["Our DFT code, r²SCAN single point with Bader charges (9 atoms, 637 k-points): 61 s on 4 vCPUs (AMD EPYC)."]}}